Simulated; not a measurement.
{"formula": "C9H4MnN2O4", "space_group": "P2_1/c", "property": "magnetic ordering temperature, exchange couplings and magnons", "method": {"name": "r²SCAN+rVV10 fit to collinear orders' energies, with a classical Monte Carlo", "program": "The DFT code and UppASD 6.0.2", "known_error": "On insulators in our tests, it came within a quarter of the measured ordering temperature for 8 of 17, and was mostly too high."}, "notes": ["The couplings are from the energies of collinear orders, with the relaxed crystal held. 12 runs were made, in cells of up to 160 atoms. The k-meshes have 8 to 12 points.", "The Curie–Weiss temperature is much rougher than an ordering temperature, and can have the wrong sign where couplings compete.", "A coupling's neighbours are the number of such pairs that an atom of its first site has, on average.", "With the same couplings, quantum spins S would have mean-field and Curie–Weiss temperatures (S + 1)/S times as large as these classical ones.", "For Cr, Mn, Fe and Ni, r²SCAN's couplings are about 1.2 to 2.2 times too strong (judging by Alaei et al., arXiv:2504.15764). Classical spins order too low, which partly hides that in the temperature.", "The remaining notes are on the crystal's structure and ground state.", "Without a U, the gap in r²SCAN+rVV10 of a compound with moments on an open d shell can be several times too narrow.", "r²SCAN+rVV10 can choose the wrong magnetic order, or give one to a crystal that really has none."], "caution": "Some of these results are doubtful; see the notes after them.", "values": {"neel_temperature_K": null, "mean_field_temperature_K": 44, "curie_weiss_temperature_K": -44, "model_keeps_the_order": true, "magnon_bandwidth_meV": 4.5, "fastest_magnon_speed_km_per_s": 2.0, "mean_spins_with_what_they_induce_μB": {"Mn": 5.0}, "chief_couplings": [{"pair": "Mn–Mn", "distance_Å": 3.68, "neighbours": 2, "spins": "opposed", "J_meV": -5.69}]}, "structure": {"cell": {"a": 10.19, "b": 5.897, "c": 15.686, "beta": 122.75}, "sites": [["Mn", "4e", 0.0777, 0.2149, 0.3335], ["C", "4e", 0.142, 0.6034, 0.4787], ["C", "4e", 0.1853, 0.0726, 0.7017], ["C", "4e", 0.2506, 0.6381, 0.8086], ["C", "4e", 0.3463, 0.015, 0.7879], ["C", "4e", 0.3582, 0.0822, 0.0458], ["C", "4e", 0.3756, 0.689, 0.3431], ["C", "4e", 0.3882, 0.6183, 0.6026], ["C", "4e", 0.4649, 0.1696, 0.8135], ["C", "4e", 0.4765, 0.2386, 0.0735], ["O", "4e", 0.0763, 0.4165, 0.2212], ["O", "4e", 0.1386, 0.6347, 0.7162], ["O", "4e", 0.1607, 0.1098, 0.6168], ["O", "4e", 0.263, 0.4969, 0.8732], ["N", "4e", 0.2019, 0.0856, 0.9679], ["N", "4e", 0.2483, 0.7307, 0.5572], ["H", "4e", 0.0216, 0.6556, 0.4312], ["H", "4e", 0.2249, 0.6176, 0.0791], ["H", "4e", 0.4421, 0.1756, 0.2703], ["H", "4e", 0.4539, 0.1038, 0.5327]], "relaxed_in": "r²SCAN+rVV10", "starting_structure": "a measured one from the Crystallography Open Database"}, "ground_state": {"method": "r²SCAN+rVV10", "program": "dft", "energy_above_hull_meV_per_atom": 172, "magnetic_order": "antiferromagnetic"}, "notes_on_the_results": {"notes": ["They are fitted to E = −Σ J e·e over pairs of unit vectors, so a positive J favours parallel spins. There are 5 couplings, out to 7.7 Å, which take in those of longer bonds. Of the couplings, 4 are too small to tell from none, and taken as none. The fit misses the energies by 0.07 meV per spin, where those energies span 12 meV per spin.", "All of one atom's couplings add up to: Mn +11.4 meV. In such a sum each counts as positive where it favours this order. In the model, parallel spins lie 11 meV per spin above this order, with the structure held.", "In the model this order is stable against every small turn, so no spiral, canting or other order lies lower.", "In a classical Monte Carlo (UppASD) it orders at 1.3 K, against 44 K in mean field. Its couplings of over a twentieth of the strongest join the spins only into chains. The Monte Carlo's figure then rests on what little holds the order together, and on the shape of the sample that was simulated, so it isn't given as a value. Whether and where the real crystal orders would also depend on quantum fluctuations and on the anisotropy, which is left out.", "The magnons are from linear spin-wave theory without anisotropy. The long waves' speed in the slowest direction couldn't be settled."]}, "run_times": {"this_property": ["r²SCAN+rVV10 single point, 12 runs (spin-polarised): from 12 s (80 atoms, 12 k-points) to 41 s (160 atoms, 8 k-points) on 16 vCPUs (AMD EPYC), summing to 6.0 min.", "UppASD, classical Heisenberg Monte Carlo temperature scan with the model's ground state and spin waves (4 spins and 4 couplings per cell, supercells of some thousands of spins): 26 s on 16 vCPUs (AMD EPYC).", "Together these used 1.7 vCPU-hours."]}}